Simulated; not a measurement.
{"material": "amorphous Hf₀.₈Mg₀.₂O₁.₈ on GaN", "family": "amorphous insulators on GaN and silicon carbide", "design": {"channel": "GaN", "host": "Hf", "guest": "Mg", "share": 0.2, "nitrogen": 0}, "what": "one periodic stack of amorphous Hf₀.₈Mg₀.₂O₁.₈ and GaN(0001), with two interfaces", "formula": "Ga120Hf32Mg8H18N120O81", "method": "Quenched from the melt with the learned potential PET-MAD, and partly relaxed in r²SCAN with the channel's inner planes held. The barriers use this stack's line-up, HSE06 edges for the channel, and dielectric-dependent PBE0 edges for the vibrating glass. The channel is two mirrored halves, whose backs are capped with hydrogen and face each other across a gap.", "check_against_measurements": {"summary": "Barriers for holes were compared with 18 photoemission values from three groups, mostly of simple oxides on GaN. A change of insulator within one group's values was 0.63 eV off, against 1.03 eV for predicting no change, but among the metal oxides alone it was hardly better than predicting no change. Barriers for electrons failed the same check (1.6 eV off, no better than no change), and oxynitrides, the interface's own dipole and the other properties are unchecked.", "properties": {"barrier for holes": {"bar": "missed, with an error in a change of 0.63 eV, where 0.5 was allowed and predicting no change gives 1.03", "least_change_taken_as_resolved": "0.65 eV"}}, "failed": {"barrier for electrons": "an error in a change of 1.63 eV, against a bar of 0.50 and 1.60 for predicting no change"}}, "caveats": ["The hybrid's gaps of these glasses can miss those of real films by about 2 eV either way. Silica's is 9.9 eV against a measured 8.9 (Afanas'ev and Stesmans, 2000), and MgO's barriers on GaN are 2.3 eV for holes and 0.1 for electrons, against a measured 1.2 and 2.8 (Supardan and colleagues, 2019)."], "caution": "Some of these results are doubtful; see the notes after them.", "against_photoemission": "This very pair wasn't compared. In the check's HfO₂ on GaN, the barrier for holes is 0.31 eV above the median of 2 series of measurements (whose values span 1.3 eV). This design may miss by another amount.", "quench_ps": 13.8, "barriers_ev": {"electrons": 2.436, "holes": 0.599}, "r2scan_gap_at_one_k_point_ev": 2.38, "largest_force_left_ev_angstrom": 0.105, "structure_from_learned_potential": {"lattice_angstrom": [[9.567, 5.524, 0.0], [-9.567, 5.524, 0.0], [0.0, 0.0, 46.688]], "sites_fractional": [["Ga", 0.9993, 0.4992, 0.6017], ["Ga", 0.1683, 0.8352, 0.6004], ["Ga", 0.9982, 0.0015, 0.5983], ["Ga", 0.1644, 0.3395, 0.5999], ["Ga", 0.3311, 0.6701, 0.6038], ["Ga", 0.3312, 0.1644, 0.5978], ["Ga", 0.5019, 0.5002, 0.5972], ["Ga", 0.6657, 0.8263, 0.6005], ["Ga", 0.4981, 0.0018, 0.5991], ["Ga", 0.6671, 0.3311, 0.6019], ["Ga", 0.8297, 0.6621, 0.603], ["Ga", 0.8273, 0.1586, 0.6021], ["N", 0.1653, 0.666, 0.5878], ["N", 0.3315, 0.9994, 0.5852], ["N", 0.165, 0.1716, 0.5862], ["N", 0.334, 0.5057, 0.5873], ["N", 0.4996, 0.8319, 0.5886], ["N", 0.5016, 0.3308, 0.5867], ["N", 0.6691, 0.6644, 0.5859], ["N", 0.8286, 0.9962, 0.5865], ["N", 0.6675, 0.1666, 0.587], ["N", 0.833, 0.4987, 0.588], ["N", 0.9969, 0.83, 0.5882], ["N", 0.9933, 0.3289, 0.5883], ["Ga", 0.1669, 0.6664, 0.5458], ["Ga", 0.333, 0.9996, 0.5442], ["Ga", 0.1664, 0.1677, 0.5446], ["Ga", 0.3332, 0.5015, 0.5452], ["Ga", 0.4995, 0.8324, 0.5459], ["Ga", 0.5012, 0.3328, 0.5448], ["Ga", 0.6683, 0.6671, 0.5447], ["Ga", 0.8322, 0.9997, 0.545], ["Ga", 0.6674, 0.1672, 0.5453], ["Ga", 0.8335, 0.5002, 0.5459], ["Ga", 0.9993, 0.8318, 0.5457], ["Ga", 0.9983, 0.3324, 0.5457], ["N", 0.0, 0.5, 0.5316], ["N", 0.1667, 0.8333, 0.5316], ["N", 0.0, 0.0, 0.5316], ["N", 0.1667, 0.3333, 0.5316], ["N", 0.3333, 0.6667, 0.5316], ["N", 0.3333, 0.1667, 0.5316], ["N", 0.5, 0.5, 0.5316], ["N", 0.6667, 0.8333, 0.5316], ["N", 0.5, 0.0, 0.5316], ["N", 0.6667, 0.3333, 0.5316], ["N", 0.8333, 0.6667, 0.5316], ["N", 0.8333, 0.1667, 0.5316], ["Ga", 0.0, 0.5, 0.4897], ["Ga", 0.1667, 0.8333, 0.4897], ["Ga", 0.0, 0.0, 0.4897], ["Ga", 0.1667, 0.3333, 0.4897], ["Ga", 0.3333, 0.6667, 0.4897], ["Ga", 0.3333, 0.1667, 0.4897], ["Ga", 0.5, 0.5, 0.4897], ["Ga", 0.6667, 0.8333, 0.4897], ["Ga", 0.5, 0.0, 0.4897], ["Ga", 0.6667, 0.3333, 0.4897], ["Ga", 0.8333, 0.6667, 0.4897], ["Ga", 0.8333, 0.1667, 0.4897], ["N", 0.1667, 0.6667, 0.476], ["N", 0.3333, 1.0, 0.476], ["N", 0.1667, 0.1667, 0.476], ["N", 0.3333, 0.5, 0.476], ["N", 0.5, 0.8333, 0.476], ["N", 0.5, 0.3333, 0.476], ["N", 0.6667, 0.6667, 0.476], ["N", 0.8333, 1.0, 0.476], ["N", 0.6667, 0.1667, 0.476], ["N", 0.8333, 0.5, 0.476], ["N", 0.0, 0.8333, 0.476], ["N", 1.0, 0.3333, 0.476], ["Ga", 0.1667, 0.6667, 0.4341], ["Ga", 0.3333, 1.0, 0.4341], ["Ga", 0.1667, 0.1667, 0.4341], ["Ga", 0.3333, 0.5, 0.4341], ["Ga", 0.5, 0.8333, 0.4341], ["Ga", 0.5, 0.3333, 0.4341], ["Ga", 0.6667, 0.6667, 0.4341], ["Ga", 0.8333, 1.0, 0.4341], ["Ga", 0.6667, 0.1667, 0.4341], ["Ga", 0.8333, 0.5, 0.4341], ["Ga", 0.0, 0.8333, 0.4341], ["Ga", 1.0, 0.3333, 0.4341], ["N", 0.0, 0.5, 0.4204], ["N", 0.1667, 0.8333, 0.4204], ["N", 0.0, 0.0, 0.4204], ["N", 0.1667, 0.3333, 0.4204], ["N", 0.3333, 0.6667, 0.4204], ["N", 0.3333, 0.1667, 0.4204], ["N", 0.5, 0.5, 0.4204], ["N", 0.6667, 0.8333, 0.4204], ["N", 0.5, 0.0, 0.4204], ["N", 0.6667, 0.3333, 0.4204], ["N", 0.8333, 0.6667, 0.4204], ["N", 0.8333, 0.1667, 0.4204], ["Ga", 0.0, 0.5, 0.3784], ["Ga", 0.1667, 0.8333, 0.3784], ["Ga", 0.0, 0.0, 0.3784], ["Ga", 0.1667, 0.3333, 0.3784], ["Ga", 0.3333, 0.6667, 0.3784], ["Ga", 0.3333, 0.1667, 0.3784], ["Ga", 0.5, 0.5, 0.3784], ["Ga", 0.6667, 0.8333, 0.3784], ["Ga", 0.5, 0.0, 0.3784], ["Ga", 0.6667, 0.3333, 0.3784], ["Ga", 0.8333, 0.6667, 0.3784], ["Ga", 0.8333, 0.1667, 0.3784], ["N", 0.1667, 0.6667, 0.3647], ["N", 0.3333, 1.0, 0.3647], ["N", 0.1667, 0.1667, 0.3647], ["N", 0.3333, 0.5, 0.3647], ["N", 0.5, 0.8333, 0.3647], ["N", 0.5, 0.3333, 0.3647], ["N", 0.6667, 0.6667, 0.3647], ["N", 0.8333, 1.0, 0.3647], ["N", 0.6667, 0.1667, 0.3647], ["N", 0.8333, 0.5, 0.3647], ["N", 0.0, 0.8333, 0.3647], ["N", 1.0, 0.3333, 0.3647], ["H", 0.3333, 1.0, 0.3429], ["H", 0.1667, 0.1667, 0.3429], ["H", 0.3333, 0.5, 0.3429], ["H", 0.5, 0.8333, 0.3429], ["H", 0.6667, 0.6667, 0.3429], ["H", 0.6667, 0.1667, 0.3429], ["H", 0.8333, 0.5, 0.3429], ["H", 0.0, 0.8333, 0.3429], ["H", 1.0, 0.3333, 0.3429], ["Ga", 0.9996, 0.5021, 0.0002], ["Ga", 0.1661, 0.8333, 0.0004], ["Ga", 0.9999, 0.0, 0.0015], ["Ga", 0.1646, 0.3327, 0.0006], ["Ga", 0.334, 0.6682, 0.0006], ["Ga", 0.3306, 0.1678, 0.0006], ["Ga", 0.4978, 0.5004, 0.9996], ["Ga", 0.6657, 0.8341, 0.0013], ["Ga", 0.4962, 0.9987, 0.0017], ["Ga", 0.6658, 0.34, 0.9982], ["Ga", 0.8327, 0.667, 0.9976], ["Ga", 0.8316, 0.1656, 0.0013], ["N", 0.1673, 0.6679, 0.0139], ["N", 0.331, 0.0007, 0.0139], ["N", 0.1654, 0.1685, 0.0148], ["N", 0.3323, 0.5005, 0.0138], ["N", 0.4999, 0.8353, 0.0146], ["N", 0.4997, 0.3351, 0.013], ["N", 0.6666, 0.6658, 0.013], ["N", 0.8316, 1.0, 0.0147], ["N", 0.6638, 0.1705, 0.0125], ["N", 0.8319, 0.5004, 0.013], ["N", 0.9983, 0.8299, 0.0136], ["N", 0.9977, 0.3337, 0.0135], ["Ga", 0.167, 0.667, 0.0557], ["Ga", 0.3325, 0.9999, 0.0559], ["Ga", 0.1665, 0.167, 0.0561], ["Ga", 0.3335, 0.4999, 0.0556], ["Ga", 0.5001, 0.8334, 0.0562], ["Ga", 0.5004, 0.3337, 0.0553], ["Ga", 0.6673, 0.6662, 0.0552], ["Ga", 0.8332, 1.0, 0.0561], ["Ga", 0.6663, 0.1679, 0.0553], ["Ga", 0.833, 0.5002, 0.0551], ["Ga", 0.9993, 0.8321, 0.0554], ["Ga", 0.0002, 0.3337, 0.0556], ["N", 0.0, 0.5, 0.0693], ["N", 0.1667, 0.8333, 0.0693], ["N", 0.0, 0.0, 0.0693], ["N", 0.1667, 0.3333, 0.0693], ["N", 0.3333, 0.6667, 0.0693], ["N", 0.3333, 0.1667, 0.0693], ["N", 0.5, 0.5, 0.0693], ["N", 0.6667, 0.8333, 0.0693], ["N", 0.5, 0.0, 0.0693], ["N", 0.6667, 0.3333, 0.0693], ["N", 0.8333, 0.6667, 0.0693], ["N", 0.8333, 0.1667, 0.0693], ["Ga", 0.0, 0.5, 0.1113], ["Ga", 0.1667, 0.8333, 0.1113], ["Ga", 0.0, 0.0, 0.1113], ["Ga", 0.1667, 0.3333, 0.1113], ["Ga", 0.3333, 0.6667, 0.1113], ["Ga", 0.3333, 0.1667, 0.1113], ["Ga", 0.5, 0.5, 0.1113], ["Ga", 0.6667, 0.8333, 0.1113], ["Ga", 0.5, 0.0, 0.1113], ["Ga", 0.6667, 0.3333, 0.1113], ["Ga", 0.8333, 0.6667, 0.1113], ["Ga", 0.8333, 0.1667, 0.1113], ["N", 0.1667, 0.6667, 0.125], ["N", 0.3333, 1.0, 0.125], ["N", 0.1667, 0.1667, 0.125], ["N", 0.3333, 0.5, 0.125], ["N", 0.5, 0.8333, 0.125], ["N", 0.5, 0.3333, 0.125], ["N", 0.6667, 0.6667, 0.125], ["N", 0.8333, 1.0, 0.125], ["N", 0.6667, 0.1667, 0.125], ["N", 0.8333, 0.5, 0.125], ["N", 0.0, 0.8333, 0.125], ["N", 1.0, 0.3333, 0.125], ["Ga", 0.1667, 0.6667, 0.1669], ["Ga", 0.3333, 1.0, 0.1669], ["Ga", 0.1667, 0.1667, 0.1669], ["Ga", 0.3333, 0.5, 0.1669], ["Ga", 0.5, 0.8333, 0.1669], ["Ga", 0.5, 0.3333, 0.1669], ["Ga", 0.6667, 0.6667, 0.1669], ["Ga", 0.8333, 1.0, 0.1669], ["Ga", 0.6667, 0.1667, 0.1669], ["Ga", 0.8333, 0.5, 0.1669], ["Ga", 0.0, 0.8333, 0.1669], ["Ga", 1.0, 0.3333, 0.1669], ["N", 0.0, 0.5, 0.1806], ["N", 0.1667, 0.8333, 0.1806], ["N", 0.0, 0.0, 0.1806], ["N", 0.1667, 0.3333, 0.1806], ["N", 0.3333, 0.6667, 0.1806], ["N", 0.3333, 0.1667, 0.1806], ["N", 0.5, 0.5, 0.1806], ["N", 0.6667, 0.8333, 0.1806], ["N", 0.5, 0.0, 0.1806], ["N", 0.6667, 0.3333, 0.1806], ["N", 0.8333, 0.6667, 0.1806], ["N", 0.8333, 0.1667, 0.1806], ["Ga", 0.0, 0.5, 0.2225], ["Ga", 0.1667, 0.8333, 0.2225], ["Ga", 0.0, 0.0, 0.2225], ["Ga", 0.1667, 0.3333, 0.2225], ["Ga", 0.3333, 0.6667, 0.2225], ["Ga", 0.3333, 0.1667, 0.2225], ["Ga", 0.5, 0.5, 0.2225], ["Ga", 0.6667, 0.8333, 0.2225], ["Ga", 0.5, 0.0, 0.2225], ["Ga", 0.6667, 0.3333, 0.2225], ["Ga", 0.8333, 0.6667, 0.2225], ["Ga", 0.8333, 0.1667, 0.2225], ["N", 0.1667, 0.6667, 0.2362], ["N", 0.3333, 1.0, 0.2362], ["N", 0.1667, 0.1667, 0.2362], ["N", 0.3333, 0.5, 0.2362], ["N", 0.5, 0.8333, 0.2362], ["N", 0.5, 0.3333, 0.2362], ["N", 0.6667, 0.6667, 0.2362], ["N", 0.8333, 1.0, 0.2362], ["N", 0.6667, 0.1667, 0.2362], ["N", 0.8333, 0.5, 0.2362], ["N", 0.0, 0.8333, 0.2362], ["N", 1.0, 0.3333, 0.2362], ["H", 0.3333, 1.0, 0.2581], ["H", 0.1667, 0.1667, 0.2581], ["H", 0.3333, 0.5, 0.2581], ["H", 0.5, 0.8333, 0.2581], ["H", 0.6667, 0.6667, 0.2581], ["H", 0.6667, 0.1667, 0.2581], ["H", 0.8333, 0.5, 0.2581], ["H", 0.0, 0.8333, 0.2581], ["H", 1.0, 0.3333, 0.2581], ["O", 0.1886, 0.1424, 0.9117], ["Hf", 0.9981, 0.675, 0.9331], ["O", 0.3012, 0.9211, 0.7442], ["O", 0.7257, 0.5344, 0.6944], ["O", 0.1876, 0.3863, 0.6398], ["O", 0.0832, 0.386, 0.801], ["O", 0.0884, 0.6061, 0.7549], ["O", 0.8347, 0.6423, 0.9582], ["O", 0.0112, 0.9621, 0.8584], ["O", 0.6883, 0.8842, 0.8016], ["O", 0.577, 0.9324, 0.6787], ["O", 0.9528, 0.074, 0.795], ["Hf", 0.8224, 0.1375, 0.8849], ["Hf", 0.3383, 0.843, 0.934], ["Mg", 0.4737, 0.9957, 0.8697], ["O", 0.1749, 0.6559, 0.916], ["O", 0.9714, 0.1897, 0.8512], ["O", 0.6619, 0.4594, 0.8738], ["Hf", 0.6974, 0.3663, 0.8423], ["Hf", 0.6232, 0.8969, 0.7186], ["O", 0.552, 0.1655, 0.8439], ["Hf", 0.9423, 0.4346, 0.7725], ["O", 0.9329, 0.2563, 0.7561], ["Hf", 0.5938, 0.7155, 0.7729], ["O", 0.3573, 0.6895, 0.9615], ["O", 0.4738, 0.3616, 0.9104], ["Hf", 0.6576, 0.1631, 0.943], ["Hf", 0.2829, 0.3262, 0.7198], ["Hf", 0.3251, 0.3431, 0.6559], ["O", 0.6868, 0.321, 0.6418], ["Mg", 0.9347, 0.2609, 0.7133], ["O", 0.4877, 0.024, 0.6378], ["Hf", 0.3204, 0.6367, 0.8809], ["O", 0.843, 0.0568, 0.7035], ["O", 0.8623, 0.5242, 0.9099], ["O", 0.2718, 0.2246, 0.7982], ["O", 0.793, 0.1091, 0.6417], ["O", 0.0169, 0.5185, 0.9608], ["O", 0.278, 0.9693, 0.8447], ["Hf", 0.143, 0.753, 0.7256], ["O", 0.7508, 0.7818, 0.85], ["O", 0.1962, 0.8723, 0.6392], ["O", 0.1403, 0.3892, 0.7], ["O", 0.3186, 0.2133, 0.8585], ["Hf", 0.1509, 0.0044, 0.663], ["O", 0.6376, 0.1096, 0.9031], ["O", 0.2254, 0.1886, 0.6858], ["O", 0.7712, 0.8929, 0.7485], ["O", 0.4303, 0.4682, 0.6896], ["O", 0.4909, 0.738, 0.7415], ["Hf", 0.3797, 0.1474, 0.8239], ["Hf", 0.4647, 0.3608, 0.7762], ["O", 0.6607, 0.3361, 0.9563], ["Hf", 0.5676, 0.7626, 0.8387], ["O", 0.3129, 0.6927, 0.6437], ["O", 0.7858, 0.4201, 0.7525], ["Hf", 0.5211, 0.6775, 0.9377], ["Hf", 0.3113, 0.3096, 0.9348], ["O", 0.1756, 0.8392, 0.9595], ["O", 0.0049, 0.5012, 0.6417], ["O", 0.6231, 0.0464, 0.7445], ["Mg", 0.4609, 0.4096, 0.8682], ["Hf", 0.819, 0.9587, 0.6637], ["O", 0.2824, 0.7173, 0.6974], ["Hf", 0.6485, 0.1472, 0.6665], ["O", 0.4876, 0.4985, 0.9593], ["Hf", 0.8438, 0.4837, 0.6687], ["O", 0.8048, 0.1407, 0.9616], ["Hf", 0.1185, 0.2485, 0.7803], ["Hf", 0.4674, 0.0998, 0.7401], ["O", 0.8112, 0.3027, 0.6885], ["Hf", 0.3566, 0.8793, 0.6683], ["Mg", 0.7823, 0.0545, 0.7724], ["O", 0.3067, 0.4028, 0.7593], ["O", 0.4721, 0.1743, 0.7808], ["Mg", 0.7771, 0.5736, 0.7359], ["O", 0.4227, 0.8049, 0.8556], ["O", 0.5419, 0.3757, 0.8179], ["O", 0.3109, 0.1672, 0.9618], ["O", 0.49, 0.0957, 0.6946], ["O", 0.7089, 0.9935, 0.8526], ["O", 0.8351, 0.9862, 0.9049], ["O", 0.1664, 0.3428, 0.9607], ["Hf", 0.1613, 0.543, 0.6726], ["O", 0.4612, 0.7862, 0.9116], ["O", 0.6853, 0.7937, 0.6392], ["Mg", 0.1422, 0.997, 0.9419], ["O", 0.1031, 0.1454, 0.7396], ["O", 0.9702, 0.9265, 0.6859], ["O", 0.6625, 0.8308, 0.9616], ["O", 0.9926, 0.9908, 0.9633], ["O", 0.3009, 0.4912, 0.9152], ["O", 0.623, 0.5569, 0.7615], ["Mg", 0.8393, 0.9902, 0.9456], ["Hf", 0.1914, 0.0214, 0.8779], ["O", 0.4895, 0.0021, 0.9606], ["O", 0.8026, 0.6224, 0.6428], ["O", 0.9939, 0.0097, 0.6377], ["O", 0.3278, 0.9619, 0.9029], ["O", 0.2118, 0.9092, 0.6911], ["O", 0.4239, 0.2696, 0.7349], ["O", 0.4787, 0.628, 0.8059], ["O", 0.3068, 0.1696, 0.6369], ["O", 0.1408, 0.5241, 0.8623], ["O", 0.9668, 0.7789, 0.7345], ["Hf", 0.1071, 0.4469, 0.933], ["O", 0.823, 0.3105, 0.8633], ["Hf", 0.6758, 0.4921, 0.9205], ["Hf", 0.9986, 0.3782, 0.8399], ["Hf", 0.874, 0.9858, 0.8339], ["O", 0.4502, 0.5822, 0.864], ["O", 0.0299, 0.8442, 0.9098], ["O", 0.5037, 0.4891, 0.6369], ["Mg", 0.8493, 0.826, 0.8891], ["Hf", 0.6394, 0.6166, 0.6688], ["O", 0.6727, 0.669, 0.9137], ["Hf", 0.9507, 0.9514, 0.7272], ["O", 0.8729, 0.4334, 0.8142], ["O", 0.0199, 0.5875, 0.6929], ["O", 0.698, 0.7835, 0.6937], ["O", 0.9601, 0.295, 0.9122]]}, "structure_after_r2scan": {"lattice_angstrom": [[9.567, 5.524, 0.0], [-9.567, 5.524, 0.0], [0.0, 0.0, 46.688]], "sites_fractional": [["Ga", 0.0012, 0.4995, 0.6019], ["Ga", 0.1701, 0.8351, 0.6008], ["Ga", 0.0003, 0.0017, 0.5985], ["Ga", 0.1664, 0.3392, 0.6003], ["Ga", 0.3331, 0.6702, 0.6038], ["Ga", 0.3332, 0.1646, 0.5978], ["Ga", 0.5034, 0.5002, 0.5975], ["Ga", 0.6678, 0.8264, 0.6009], ["Ga", 0.5, 0.0022, 0.5995], ["Ga", 0.6693, 0.3315, 0.6022], ["Ga", 0.8311, 0.6618, 0.6032], ["Ga", 0.8293, 0.1585, 0.6023], ["N", 0.1672, 0.6662, 0.5878], ["N", 0.3334, 0.9995, 0.5853], ["N", 0.167, 0.1718, 0.5862], ["N", 0.3357, 0.5056, 0.5873], ["N", 0.5016, 0.8324, 0.5886], ["N", 0.5037, 0.3312, 0.5867], ["N", 0.6705, 0.6644, 0.586], ["N", 0.8304, 0.9962, 0.5866], ["N", 0.6695, 0.167, 0.5871], ["N", 0.8347, 0.4987, 0.588], ["N", 0.9986, 0.8301, 0.5883], ["N", 0.9954, 0.3292, 0.5884], ["Ga", 0.167, 0.6665, 0.5459], ["Ga", 0.3332, 0.9995, 0.5444], ["Ga", 0.1666, 0.1679, 0.5448], ["Ga", 0.3334, 0.5016, 0.5454], ["Ga", 0.4999, 0.8325, 0.5461], ["Ga", 0.5015, 0.3328, 0.545], ["Ga", 0.6684, 0.6672, 0.5449], ["Ga", 0.8324, 0.9998, 0.5452], ["Ga", 0.6676, 0.1673, 0.5456], ["Ga", 0.8335, 0.5001, 0.5461], ["Ga", 0.9993, 0.8317, 0.5459], ["Ga", 0.9987, 0.3325, 0.5459], ["N", 0.0, 0.5, 0.5316], ["N", 0.1667, 0.8333, 0.5316], ["N", 0.0, 0.0, 0.5316], ["N", 0.1667, 0.3333, 0.5316], ["N", 0.3333, 0.6667, 0.5316], ["N", 0.3333, 0.1667, 0.5316], ["N", 0.5, 0.5, 0.5316], ["N", 0.6667, 0.8333, 0.5316], ["N", 0.5, 0.0, 0.5316], ["N", 0.6667, 0.3333, 0.5316], ["N", 0.8333, 0.6667, 0.5316], ["N", 0.8333, 0.1667, 0.5316], ["Ga", 0.0, 0.5, 0.4897], ["Ga", 0.1667, 0.8333, 0.4897], ["Ga", 0.0, 0.0, 0.4897], ["Ga", 0.1667, 0.3333, 0.4897], ["Ga", 0.3333, 0.6667, 0.4897], ["Ga", 0.3333, 0.1667, 0.4897], ["Ga", 0.5, 0.5, 0.4897], ["Ga", 0.6667, 0.8333, 0.4897], ["Ga", 0.5, 0.0, 0.4897], ["Ga", 0.6667, 0.3333, 0.4897], ["Ga", 0.8333, 0.6667, 0.4897], ["Ga", 0.8333, 0.1667, 0.4897], ["N", 0.1667, 0.6667, 0.476], ["N", 0.3333, 1.0, 0.476], ["N", 0.1667, 0.1667, 0.476], ["N", 0.3333, 0.5, 0.476], ["N", 0.5, 0.8333, 0.476], ["N", 0.5, 0.3333, 0.476], ["N", 0.6667, 0.6667, 0.476], ["N", 0.8333, 1.0, 0.476], ["N", 0.6667, 0.1667, 0.476], ["N", 0.8333, 0.5, 0.476], ["N", 0.0, 0.8333, 0.476], ["N", 1.0, 0.3333, 0.476], ["Ga", 0.1667, 0.6667, 0.4341], ["Ga", 0.3333, 1.0, 0.4341], ["Ga", 0.1667, 0.1667, 0.4341], ["Ga", 0.3333, 0.5, 0.4341], ["Ga", 0.5, 0.8333, 0.4341], ["Ga", 0.5, 0.3333, 0.4341], ["Ga", 0.6667, 0.6667, 0.4341], ["Ga", 0.8333, 1.0, 0.4341], ["Ga", 0.6667, 0.1667, 0.4341], ["Ga", 0.8333, 0.5, 0.4341], ["Ga", 0.0, 0.8333, 0.4341], ["Ga", 1.0, 0.3333, 0.4341], ["N", 0.0, 0.5, 0.4204], ["N", 0.1667, 0.8333, 0.4204], ["N", 0.0, 0.0, 0.4204], ["N", 0.1667, 0.3333, 0.4204], ["N", 0.3333, 0.6667, 0.4204], ["N", 0.3333, 0.1667, 0.4204], ["N", 0.5, 0.5, 0.4204], ["N", 0.6667, 0.8333, 0.4204], ["N", 0.5, 0.0, 0.4204], ["N", 0.6667, 0.3333, 0.4204], ["N", 0.8333, 0.6667, 0.4204], ["N", 0.8333, 0.1667, 0.4204], ["Ga", 0.0, 0.5, 0.3784], ["Ga", 0.1667, 0.8333, 0.3784], ["Ga", 0.0, 0.0, 0.3784], ["Ga", 0.1667, 0.3333, 0.3784], ["Ga", 0.3333, 0.6667, 0.3784], ["Ga", 0.3333, 0.1667, 0.3784], ["Ga", 0.5, 0.5, 0.3784], ["Ga", 0.6667, 0.8333, 0.3784], ["Ga", 0.5, 0.0, 0.3784], ["Ga", 0.6667, 0.3333, 0.3784], ["Ga", 0.8333, 0.6667, 0.3784], ["Ga", 0.8333, 0.1667, 0.3784], ["N", 0.1667, 0.6667, 0.3647], ["N", 0.3333, 1.0, 0.3647], ["N", 0.1667, 0.1667, 0.3647], ["N", 0.3333, 0.5, 0.3647], ["N", 0.5, 0.8333, 0.3647], ["N", 0.5, 0.3333, 0.3647], ["N", 0.6667, 0.6667, 0.3647], ["N", 0.8333, 1.0, 0.3647], ["N", 0.6667, 0.1667, 0.3647], ["N", 0.8333, 0.5, 0.3647], ["N", 0.0, 0.8333, 0.3647], ["N", 1.0, 0.3333, 0.3647], ["H", 0.3333, 1.0, 0.3429], ["H", 0.1667, 0.1667, 0.3429], ["H", 0.3333, 0.5, 0.3429], ["H", 0.5, 0.8333, 0.3429], ["H", 0.6667, 0.6667, 0.3429], ["H", 0.6667, 0.1667, 0.3429], ["H", 0.8333, 0.5, 0.3429], ["H", 0.0, 0.8333, 0.3429], ["H", 1.0, 0.3333, 0.3429], ["Ga", 0.0004, 0.502, 0.0001], ["Ga", 0.1668, 0.8335, 0.0003], ["Ga", 0.0006, 0.0001, 0.0013], ["Ga", 0.1652, 0.3329, 0.0004], ["Ga", 0.3345, 0.6682, 0.0005], ["Ga", 0.3312, 0.168, 0.0005], ["Ga", 0.498, 0.5004, 0.9999], ["Ga", 0.666, 0.8338, 0.0012], ["Ga", 0.4972, 0.9991, 0.0016], ["Ga", 0.6663, 0.3402, 0.9982], ["Ga", 0.8337, 0.667, 0.9976], ["Ga", 0.8319, 0.1651, 0.0014], ["N", 0.1677, 0.6681, 0.014], ["N", 0.3319, 0.001, 0.0139], ["N", 0.1659, 0.1687, 0.0148], ["N", 0.3323, 0.5005, 0.014], ["N", 0.5008, 0.8358, 0.0147], ["N", 0.5004, 0.3351, 0.0132], ["N", 0.6674, 0.6659, 0.0131], ["N", 0.8322, 0.9998, 0.0147], ["N", 0.6646, 0.1708, 0.0128], ["N", 0.8326, 0.5004, 0.013], ["N", 0.9993, 0.8303, 0.0137], ["N", 0.9982, 0.3335, 0.0135], ["Ga", 0.167, 0.6671, 0.0556], ["Ga", 0.3327, 0.0, 0.0557], ["Ga", 0.1666, 0.1672, 0.0559], ["Ga", 0.3334, 0.5, 0.0555], ["Ga", 0.5002, 0.8335, 0.056], ["Ga", 0.5005, 0.3338, 0.0552], ["Ga", 0.6674, 0.6663, 0.0551], ["Ga", 0.8333, 0.9998, 0.056], ["Ga", 0.6664, 0.168, 0.0552], ["Ga", 0.833, 0.5002, 0.0549], ["Ga", 0.9994, 0.8321, 0.0553], ["Ga", 0.0002, 0.3337, 0.0555], ["N", 0.0, 0.5, 0.0693], ["N", 0.1667, 0.8333, 0.0693], ["N", 0.0, 0.0, 0.0693], ["N", 0.1667, 0.3333, 0.0693], ["N", 0.3333, 0.6667, 0.0693], ["N", 0.3333, 0.1667, 0.0693], ["N", 0.5, 0.5, 0.0693], ["N", 0.6667, 0.8333, 0.0693], ["N", 0.5, 0.0, 0.0693], ["N", 0.6667, 0.3333, 0.0693], ["N", 0.8333, 0.6667, 0.0693], ["N", 0.8333, 0.1667, 0.0693], ["Ga", 0.0, 0.5, 0.1113], ["Ga", 0.1667, 0.8333, 0.1113], ["Ga", 0.0, 0.0, 0.1113], ["Ga", 0.1667, 0.3333, 0.1113], ["Ga", 0.3333, 0.6667, 0.1113], ["Ga", 0.3333, 0.1667, 0.1113], ["Ga", 0.5, 0.5, 0.1113], ["Ga", 0.6667, 0.8333, 0.1113], ["Ga", 0.5, 0.0, 0.1113], ["Ga", 0.6667, 0.3333, 0.1113], ["Ga", 0.8333, 0.6667, 0.1113], ["Ga", 0.8333, 0.1667, 0.1113], ["N", 0.1667, 0.6667, 0.125], ["N", 0.3333, 1.0, 0.125], ["N", 0.1667, 0.1667, 0.125], ["N", 0.3333, 0.5, 0.125], ["N", 0.5, 0.8333, 0.125], ["N", 0.5, 0.3333, 0.125], ["N", 0.6667, 0.6667, 0.125], ["N", 0.8333, 1.0, 0.125], ["N", 0.6667, 0.1667, 0.125], ["N", 0.8333, 0.5, 0.125], ["N", 0.0, 0.8333, 0.125], ["N", 1.0, 0.3333, 0.125], ["Ga", 0.1667, 0.6667, 0.1669], ["Ga", 0.3333, 1.0, 0.1669], ["Ga", 0.1667, 0.1667, 0.1669], ["Ga", 0.3333, 0.5, 0.1669], ["Ga", 0.5, 0.8333, 0.1669], ["Ga", 0.5, 0.3333, 0.1669], ["Ga", 0.6667, 0.6667, 0.1669], ["Ga", 0.8333, 1.0, 0.1669], ["Ga", 0.6667, 0.1667, 0.1669], ["Ga", 0.8333, 0.5, 0.1669], ["Ga", 0.0, 0.8333, 0.1669], ["Ga", 1.0, 0.3333, 0.1669], ["N", 0.0, 0.5, 0.1806], ["N", 0.1667, 0.8333, 0.1806], ["N", 0.0, 0.0, 0.1806], ["N", 0.1667, 0.3333, 0.1806], ["N", 0.3333, 0.6667, 0.1806], ["N", 0.3333, 0.1667, 0.1806], ["N", 0.5, 0.5, 0.1806], ["N", 0.6667, 0.8333, 0.1806], ["N", 0.5, 0.0, 0.1806], ["N", 0.6667, 0.3333, 0.1806], ["N", 0.8333, 0.6667, 0.1806], ["N", 0.8333, 0.1667, 0.1806], ["Ga", 0.0, 0.5, 0.2225], ["Ga", 0.1667, 0.8333, 0.2225], ["Ga", 0.0, 0.0, 0.2225], ["Ga", 0.1667, 0.3333, 0.2225], ["Ga", 0.3333, 0.6667, 0.2225], ["Ga", 0.3333, 0.1667, 0.2225], ["Ga", 0.5, 0.5, 0.2225], ["Ga", 0.6667, 0.8333, 0.2225], ["Ga", 0.5, 0.0, 0.2225], ["Ga", 0.6667, 0.3333, 0.2225], ["Ga", 0.8333, 0.6667, 0.2225], ["Ga", 0.8333, 0.1667, 0.2225], ["N", 0.1667, 0.6667, 0.2362], ["N", 0.3333, 1.0, 0.2362], ["N", 0.1667, 0.1667, 0.2362], ["N", 0.3333, 0.5, 0.2362], ["N", 0.5, 0.8333, 0.2362], ["N", 0.5, 0.3333, 0.2362], ["N", 0.6667, 0.6667, 0.2362], ["N", 0.8333, 1.0, 0.2362], ["N", 0.6667, 0.1667, 0.2362], ["N", 0.8333, 0.5, 0.2362], ["N", 0.0, 0.8333, 0.2362], ["N", 1.0, 0.3333, 0.2362], ["H", 0.3333, 1.0, 0.2581], ["H", 0.1667, 0.1667, 0.2581], ["H", 0.3333, 0.5, 0.2581], ["H", 0.5, 0.8333, 0.2581], ["H", 0.6667, 0.6667, 0.2581], ["H", 0.6667, 0.1667, 0.2581], ["H", 0.8333, 0.5, 0.2581], ["H", 0.0, 0.8333, 0.2581], ["H", 1.0, 0.3333, 0.2581], ["O", 0.1928, 0.1444, 0.9114], ["Hf", 0.002, 0.6767, 0.933], ["O", 0.3135, 0.9231, 0.7445], ["O", 0.7337, 0.5372, 0.6948], ["O", 0.1922, 0.386, 0.6399], ["O", 0.0926, 0.3879, 0.8011], ["O", 0.0982, 0.609, 0.7551], ["O", 0.8398, 0.6446, 0.9585], ["O", 0.0189, 0.9635, 0.858], ["O", 0.6984, 0.888, 0.8016], ["O", 0.5858, 0.9344, 0.6788], ["O", 0.9638, 0.076, 0.795], ["Hf", 0.8258, 0.1394, 0.8847], ["Hf", 0.3413, 0.8437, 0.9341], ["Mg", 0.4738, 0.9976, 0.8693], ["O", 0.1781, 0.6581, 0.9163], ["O", 0.9772, 0.1914, 0.8515], ["O", 0.669, 0.4606, 0.874], ["Hf", 0.707, 0.3694, 0.8423], ["Hf", 0.6325, 0.8991, 0.7189], ["O", 0.5616, 0.1692, 0.8439], ["Hf", 0.9524, 0.4366, 0.7726], ["O", 0.9438, 0.2587, 0.7559], ["Hf", 0.6033, 0.7189, 0.7732], ["O", 0.3589, 0.6901, 0.9617], ["O", 0.4772, 0.3648, 0.9104], ["Hf", 0.6601, 0.1641, 0.9428], ["Hf", 0.2937, 0.3263, 0.72], ["Hf", 0.33, 0.3435, 0.6561], ["O", 0.6922, 0.3224, 0.6419], ["Mg", 0.943, 0.2628, 0.7131], ["O", 0.4932, 0.0253, 0.638], ["Hf", 0.3276, 0.6395, 0.8808], ["O", 0.8518, 0.0586, 0.7035], ["O", 0.8673, 0.5243, 0.9103], ["O", 0.2803, 0.2266, 0.7983], ["O", 0.7987, 0.1102, 0.6417], ["O", 0.0196, 0.5179, 0.9609], ["O", 0.2891, 0.9727, 0.8454], ["Hf", 0.1531, 0.7556, 0.726], ["O", 0.7567, 0.7855, 0.8503], ["O", 0.2005, 0.8723, 0.6393], ["O", 0.1496, 0.391, 0.6996], ["O", 0.3264, 0.2157, 0.8586], ["Hf", 0.1564, 0.0049, 0.6633], ["O", 0.6412, 0.1116, 0.9031], ["O", 0.233, 0.189, 0.686], ["O", 0.7807, 0.8947, 0.7486], ["O", 0.4391, 0.4686, 0.6897], ["O", 0.5003, 0.7421, 0.742], ["Hf", 0.3886, 0.15, 0.824], ["Hf", 0.4736, 0.3629, 0.7766], ["O", 0.662, 0.336, 0.9566], ["Hf", 0.5753, 0.7685, 0.8387], ["O", 0.319, 0.6932, 0.6435], ["O", 0.7952, 0.4211, 0.7526], ["Hf", 0.5229, 0.6763, 0.9376], ["Hf", 0.3134, 0.3112, 0.9345], ["O", 0.1779, 0.8403, 0.9597], ["O", 0.0099, 0.5029, 0.6416], ["O", 0.6347, 0.0496, 0.7449], ["Mg", 0.4698, 0.4137, 0.8674], ["Hf", 0.8255, 0.9597, 0.6639], ["O", 0.29, 0.7186, 0.6974], ["Hf", 0.6555, 0.1491, 0.6666], ["O", 0.4872, 0.4989, 0.96], ["Hf", 0.8507, 0.486, 0.6691], ["O", 0.8035, 0.1385, 0.9619], ["Hf", 0.1281, 0.2512, 0.7802], ["Hf", 0.4794, 0.1024, 0.7406], ["O", 0.8181, 0.3044, 0.6884], ["Hf", 0.3643, 0.8812, 0.6687], ["Mg", 0.7928, 0.0574, 0.7726], ["O", 0.3163, 0.4044, 0.7592], ["O", 0.4813, 0.1761, 0.7812], ["Mg", 0.7864, 0.5758, 0.7365], ["O", 0.4277, 0.8077, 0.8558], ["O", 0.5491, 0.3784, 0.8183], ["O", 0.3123, 0.1694, 0.9619], ["O", 0.4977, 0.0943, 0.695], ["O", 0.715, 0.9965, 0.8523], ["O", 0.8373, 0.9868, 0.9046], ["O", 0.1681, 0.3444, 0.9607], ["Hf", 0.1674, 0.5443, 0.6727], ["O", 0.4652, 0.7881, 0.912], ["O", 0.6906, 0.795, 0.6393], ["Mg", 0.1437, 0.9985, 0.9416], ["O", 0.1131, 0.1459, 0.7397], ["O", 0.9767, 0.9266, 0.686], ["O", 0.6637, 0.8299, 0.9616], ["O", 0.9941, 0.9923, 0.9632], ["O", 0.306, 0.4943, 0.9156], ["O", 0.6329, 0.5597, 0.7624], ["Mg", 0.84, 0.9897, 0.9452], ["Hf", 0.1977, 0.024, 0.8779], ["O", 0.4929, 0.0037, 0.9607], ["O", 0.8069, 0.6223, 0.6428], ["O", 0.9997, 0.012, 0.6377], ["O", 0.3314, 0.9644, 0.9036], ["O", 0.2196, 0.9116, 0.6913], ["O", 0.4346, 0.2715, 0.7351], ["O", 0.4868, 0.6323, 0.806], ["O", 0.3117, 0.1712, 0.6368], ["O", 0.1475, 0.5235, 0.8627], ["O", 0.9786, 0.7826, 0.7347], ["Hf", 0.1102, 0.4487, 0.9327], ["O", 0.8319, 0.315, 0.8635], ["Hf", 0.6802, 0.4929, 0.92], ["Hf", 0.0064, 0.3798, 0.8398], ["Hf", 0.8819, 0.9888, 0.8339], ["O", 0.4597, 0.5879, 0.8645], ["O", 0.0331, 0.8459, 0.91], ["O", 0.5078, 0.4894, 0.6369], ["Mg", 0.8544, 0.828, 0.889], ["Hf", 0.6443, 0.6161, 0.6694], ["O", 0.6766, 0.6696, 0.9143], ["Hf", 0.9598, 0.9529, 0.7274], ["O", 0.8809, 0.4338, 0.8139], ["O", 0.0272, 0.5884, 0.6932], ["O", 0.7052, 0.7846, 0.6938], ["O", 0.9617, 0.2935, 0.913]]}, "definitions": "The barrier for holes is the channel's valence edge less the insulator's, and that for electrons is the insulator's conduction edge less the channel's. By our own rule, the glass's valence edge passes over one filled level for every 20 anions, which in oxides usually puts it 0.2 to 0.7 eV under the highest, and with nitrogen can put it further. Its conduction edge passes over up to as many empty levels that are spread over fewer than ten atoms.", "notes_on_the_results": {"known_limit": "Against 12 measured cases on GaN and SiC, ten of this method's conduction edges were within about 0.8 eV, as often high as low. MgO's was about 3 eV too low, and that of an oxide of Al and Ti 1.5 eV too high. So a change in the barrier for electrons between insulators was no better than predicting none. "}, "run_times": ["r²SCAN and HSE06 on the channel's crystal (4 atoms): 11 s on 16 vCPUs (Intel Xeon).", "melt, quench and vibrations of the glass with PET-MAD, 6 runs (98 atoms): 1,162 to 2,651 s each on 4 vCPUs (AMD EPYC, Intel Xeon).", "r²SCAN relaxation of the glass in the DFT code, 6 runs (98 atoms): 187 to 298 s each on 16 vCPUs (AMD EPYC).", "levels of the glass in the DFT code, once with HSE06 and twice with dielectric-dependent PBE0, 6 runs (98 atoms): 358 to 426 s each on 16 vCPUs (AMD EPYC).", "melt and quench of the insulator on the channel with PET-MAD, 10 runs (289 atoms): 646 to 2,012 s each on 16 vCPUs (AMD EPYC, Intel Xeon).", "r²SCAN relaxation of the stack in the DFT code, 10 runs (379 atoms): 439 to 943 s each on 16 vCPUs (AMD EPYC, Intel Xeon)."]}